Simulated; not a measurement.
{"formula": "Na4NiI6F", "space_group": "Cm", "property": "band gap", "method": {"name": "HSE06, without phonons or spin–orbit coupling", "program": "dft", "known_error": "In our tests on 44 magnetic insulators of 3d metals, HSE06 missed the measured gap, mostly an edge of absorption, by 0.7 eV on average, and was usually too wide."}, "notes": ["Whether the gap is direct is judged in the zone of the magnetic cell, which is twice as large as the crystal's primitive cell and folds its bands.", "Spin–orbit coupling, which is left out, may narrow this gap.", "In our tests on 207 iodides, it took 0.2 eV off the gap in the median, and up to 0.5.", "HSE06 can hold up moments and open a false gap in a compound that is really a metal, as many with one d electron or a mixed valence are.", "HSE06 with spin–orbit coupling isn't set up here for magnets.", "The remaining notes are on the crystal's structure and ground state.", "r²SCAN+U+rVV10 can choose the wrong magnetic order, or give one to a crystal that really has none."], "caution": "The crystal's structure or ground state is in some doubt; see the notes after the results.", "values": {"band_gap_eV": 1.04, "gap_type": "indirect, but nearly direct", "least_direct_gap_eV": 1.06, "band_gap_with_spin_orbit_eV": null, "sizes_of_the_largest_moments_within_atomic_spheres_μB": {"Ni": 1.56, "I": 0.26}}, "structure": {"cell": {"a": 12.165, "b": 10.226, "c": 12.757, "beta": 106.69}, "sites": [["Na", "2a", 0, 0, 0], ["Na", "2a", 0.1349, 0, 0.3608], ["Na", "2a", 0.4065, 0, 0.5207], ["Na", "2a", 0.691, 0, 0.857], ["Na", "4b", 0.2093, 0.1756, 0.6258], ["Na", "4b", 0.2763, 0.3221, 0.096], ["Ni", "2a", 0.3361, 0, 0.9718], ["Ni", "2a", 0.7839, 0, 0.4551], ["I", "2a", 0.2524, 0, 0.164], ["I", "2a", 0.4309, 0, 0.8046], ["I", "2a", 0.6688, 0, 0.6146], ["I", "2a", 0.8788, 0, 0.2877], ["I", "4b", 0.0031, 0.3121, 0.0803], ["I", "4b", 0.1208, 0.3108, 0.3477], ["I", "4b", 0.1791, 0.1864, 0.8706], ["I", "4b", 0.4242, 0.3055, 0.563], ["F", "2a", 0.2296, 0, 0.5318], ["F", "2a", 0.8211, 0, 0.0099]], "relaxed_in": "r²SCAN+U+rVV10 (U = 2.4 eV on Ni)", "starting_structure": "a calculated one, made by putting other elements into a structure from the Materials Project or the Crystallography Open Database and relaxing it with the learned potential PET-OMat"}, "ground_state": {"method": "r²SCAN+U+rVV10", "program": "dft", "energy_above_hull_meV_per_atom": 150, "band_gap_eV": 0.56, "band_gap_with_spin_orbit_eV": 0.42, "magnetic_order": "antiferromagnetic"}, "notes_on_the_results": {"notes": ["The remaining notes are on the crystal's structure and ground state.", "The crystal's relaxation began in space group F-43m with 12 atoms in the primitive cell, and didn't keep that symmetry.", "Against the structure on which the magnetic orders were first compared, the lowest one's relaxation shifts atoms by up to 0.62 Å.", "The ground state's band edges weren't searched for again with spin–orbit coupling, so its gap with that may be too wide."]}, "run_times": {"this_property": ["HSE06 single point with band energies, 2 runs (48 atoms, 6 k-points, bands at 3 k-points, spin-polarised): 4.8 to 5.8 min each on 32 vCPUs (Intel Xeon).", "PBEsol+U single point, 2 runs (48 atoms, 4 k-points, spin-polarised): 34 to 54 s each on 4 vCPUs (Intel Xeon).", "PBEsol+U search for the lowest filling of the orbitals (48 atoms, 4 k-points, spin-polarised, light settings): 3.0 min on 4 vCPUs (Intel Xeon).", "Together these used 6.0 vCPU-hours."]}}